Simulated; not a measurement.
{"formula": "NaSm3SiS7", "space_group": "P6_3", "property": "second-order optical susceptibility", "method": {"name": "r²SCAN perturbation theory to third order, for the electrons at low frequency with the ions held", "program": "Our DFT code, with our own scripts for the figures over directions", "known_error": "In our tests on 17 crystals with gaps over 1.5 eV in r²SCAN, a main entry was typically 15% from the one measured with infrared light and at worst 3 times it, in NaNO₂, and small entries were far rougher."}, "notes": ["The response has local fields but no excitons, and keeps r²SCAN's own gap, which is about 2.4 eV on its k-mesh, though a mesh can miss the band edges.", "d is half of χ⁽²⁾, in Voigt's notation with x along a and z along c. Symmetry, and Kleinman's at low frequency, gives the entries that aren't listed, and all change sign in the inverted crystal.", "A powder's d is Kurtz and Perry's root mean square over orientations, which ignores phase matching. The largest d is a size, without its sign.", "The tests that give the known error had no compound of Sm.", "The remaining notes are on the crystal's structure and ground state.", "Sm is calculated as trivalent, with its 4f electrons held in the core, so their moment and levels are left out. Its PAW file is pslibrary's, regenerated with an added f projector that was set by agreement with VASP.", "Sm's empty 4f level may really lie below the conduction band, and narrow the gap.", "The gap in r²SCAN is usually too narrow, unless a real 4f level lies inside it."], "structure": {"cell": {"a": 10.153, "c": 5.735}, "sites": [["Na", "2a", 0, 0, 0], ["Sm", "6c", 0.1255, 0.3609, 0.2697], ["Si", "2b", "1/3", "2/3", 0.8582], ["S", "2b", "1/3", "2/3", 0.4918], ["S", "6c", 0.0898, 0.2585, 0.7488], ["S", "6c", 0.1129, 0.5901, 0.0045]], "relaxed_in": "r²SCAN", "starting_structure": "a calculated one from the Materials Project"}, "values": {"powder_d_pm_per_V": 1.66, "largest_d_with_pump_and_harmonic_polarised_alike_pm_per_V": 3.13, "light_polarised_for_that_d": "along c", "d_pm_per_V": {"d33": 3.13, "d31": 0.68}, "refractive_indices_for_light_polarised": {"across c": 2.504, "along c": 2.524}, "miller_ratio_pm_per_V": 0.011}, "ground_state": {"method": "r²SCAN", "program": "our DFT code", "energy_above_hull_meV_per_atom": 24, "magnetic_order_without_4f_moments": "none"}, "notes_on_the_results": {"notes": ["Miller's ratio is the powder's d over the cube of the mean linear susceptibility. The run bounds its own numerical error at 0.05 pm/V in an entry of d."]}, "run_times": {"this_property": ["Our DFT code, r²SCAN DFPT Raman tensors and χ⁽²⁾ with their ground state (24 atoms, 36 k-points, 288-point k-mesh for the field's response in a reduced basis): 89 min on 16 vCPUs (Intel Xeon)."]}}